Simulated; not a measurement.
{"formula": "Sr2YReO6", "space_group": "P2_1/c", "property": "refractive index and optical absorption", "method": {"name": "r²SCAN by independent particles, moved to HSE06's gap, without excitons, local fields, phonons or spin–orbit coupling", "program": "dft", "known_error": "We have no test on magnets, and in our tests on 54 other crystals with direct gaps over 1.2 eV, it missed the refractive index measured below the gap by 3% on average."}, "notes": ["Spin–orbit coupling, which is left out, may change the gap and this spectrum.", "The onsets share the error of HSE06's gap. In our one test on a magnet of a 4d or 5d metal HSE06's gap was about 2 eV wider than the measured one, and in 44 magnetic insulators of 3d metals it missed by 0.7 eV on average.", "The remaining notes are on the crystal's structure and ground state.", "The magnetic orders were compared without spin–orbit coupling, which is strong on Re, and can change which is lowest.", "r²SCAN can choose the wrong magnetic order, or give one to a crystal that really has none."], "caution": "Some of these results are doubtful; see the notes after them.", "values": {"refractive_index_at_long_wavelengths": 2.39, "electronic_permittivity": 5.71, "refractive_index_at_589_nm": 1.89, "refractive_index_at_589_nm_by_polarisation": {"at 44° from a": 1.09, "nearly perpendicular to the ab plane": 1.68, "at 44° from b": 2.59}, "birefringence_at_long_wavelengths": 0.321, "birefringence_at_589_nm": 1.505, "abbe_number": null, "onset_of_direct_absorption_at_1_per_μm_eV": 1.53, "onset_above_band_gap_eV": 0.17, "onset_of_direct_absorption_at_10_per_μm_eV": 1.6, "direct_absorption_at_589_nm_per_μm": 1.5, "efficiency_of_an_ideal_solar_cell_0.5_μm_thick_by_direct_absorption_percent": 25.5}, "structure": {"cell": {"a": 5.817, "b": 5.843, "c": 10, "beta": 125.44}, "sites": [["Sr", "4e", 0.2603, 0.0323, 0.75], ["Y", "2a", 0, 0, 0], ["Re", "2d", 0.5, 0, 0.5], ["O", "4e", 0.1923, 0.0162, 0.2682], ["O", "4e", 0.2719, 0.7074, 0.0416], ["O", "4e", 0.3418, 0.2361, 0.041]], "relaxed_in": "r²SCAN", "starting_structure": "a calculated one from the Alexandria database"}, "ground_state": {"method": "r²SCAN", "program": "dft", "energy_above_hull_meV_per_atom": 19, "magnetic_order": "antiferromagnetic"}, "notes_on_the_results": {"notes": ["Every transition is moved up by 1.14 eV, which makes the least direct gap 1.43 eV, as in HSE06. The band gap in HSE06 is 1.36 eV, and without phonons nothing is absorbed between the two.", "The transition across r²SCAN's least direct gap is forbidden or nearly so: its Kane energy 2|p|²/m is under 0.01 eV. No transition at that point up to 3.0 eV higher has a mean Kane energy of 1 eV.", "Some polarisation reaches 1 per μm at 1.47 eV, and at 1.63 eV all of them do, a spread of 0.16 eV. The first polarisation lies at 30° from c and the last at 44° from a, 86° apart.", "Up to 8 eV, the mean ε₂, smoothed by 0.1 eV, has peaks of 9.6 at 1.7 eV, 2.8 at 2.3 eV, 2.7 at 3.0 eV and 4.7 at 6.0 eV.", "Light of 589 nm lies above the direct gap, so the index there is the real part of a complex one, which we haven't tested and which can change fast with the wavelength. The mean index rises by 0.6474 from 656 to 486 nm, for an Abbe number of 1.4, which doesn't count, since the crystal absorbs at or near those wavelengths.", "Sunlight (AM1.5G) offers 34.3 mA/cm² above the band gap of 1.36 eV, of which a film 500 nm thick on a mirror, with no reflection at its front, absorbs 26.2 by direct transitions. With only the radiative loss of a perfect absorber with that gap, a film's efficiency would be 25.5%. That is as uncertain as the absorption near the edge.", "The shift exceeds the gap that it corrects, so the strength of the absorption near the edge is uncertain. Where that absorption is strong, the index is uncertain too, even at long wavelengths. In a magnet one shift for all transitions is crude, and those within an ion's own shell, which colour many such crystals, are missing. Its magnetic order, with its orbitals, has less symmetry than the given structure, and so adds to any difference between polarisations. Domains, or warmth, would average that part out. If p, d or f levels of Re form a band edge, spin–orbit coupling mixes them, which can brighten a weak or forbidden transition, though not one that parity forbids, and can shrink the spread between polarisations.", "HSE06 can hold up moments and open a false gap in a compound of a 4d or 5d metal that is really a metal, as many ruthenates and molybdates are.", "The remaining notes are on the crystal's structure and ground state.", "The ground state's band edges weren't searched for again with spin–orbit coupling, so its gap with that may be too wide.", "Without a U, the gap in r²SCAN of a compound with moments on an open d shell can be several times too narrow."]}, "run_times": {"this_property": ["HSE06 single point with band energies (40 atoms, 16 k-points, bands at 4 k-points, spin-polarised): 1.9 min on 32 vCPUs (Intel Xeon).", "r²SCAN single point with independent-particle optics (40 atoms, 96 k-points, 363 bands, k·p interpolation between the k-points, spin-polarised): 4.4 min on 16 vCPUs (Intel Xeon).", "r²SCAN single point with independent-particle optics (40 atoms, 96 k-points, 1 k-point for the optics, 126 empty bands, spin-polarised): 2.7 min on 16 vCPUs (Intel Xeon).", "Together these used 2.9 vCPU-hours."]}}